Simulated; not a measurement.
{"formula": "Ag3Mg2(PO4)3", "space_group": "C2/c", "property": "band gap and magnetic moments under pressure", "method": {"name": "r²SCAN, from cells of slightly less and more volume with the shape and atoms relaxed, at 0 K", "program": "dft", "known_error": "In our tests of r²SCAN on nine mostly stiff crystals without moments, the gap's dE/d ln V was on average 1.0 eV from the measured one and its dE/dP 7 meV per GPa, though a soft crystal's error per GPa can be many times that, and those tests say nothing of a magnet's slopes."}, "notes": ["The remaining notes are on the crystal's structure and ground state.", "r²SCAN can choose the wrong magnetic order, or give one to a crystal that really has none."], "caution": "Some of these results are doubtful; see the notes after them.", "values": {"gap_slope_with_pressure_meV_per_GPa": 7.6, "gap_slope_with_log_volume_eV": -0.87, "least_direct_gap_slope_with_log_volume_eV": -0.89, "log_moment_slope_with_log_volume": -0.81, "hydrostatic_bulk_modulus_GPa": 114}, "structure": {"cell": {"a": 12.396, "b": 12.598, "c": 6.468, "beta": 115.87}, "sites": [["Ag", "4a", 0, 0, 0], ["Ag", "4e", 0, 0.2661, 0.25], ["Ag", "4e", 0, 0.5132, 0.25], ["Mg", "8f", 0.2257, 0.3408, 0.1382], ["P", "4e", 0, 0.7874, 0.25], ["P", "8f", 0.2401, 0.395, 0.6426], ["O", "8f", 0.0502, 0.2858, 0.964], ["O", "8f", 0.0932, 0.1388, 0.7264], ["O", "8f", 0.1243, 0.0888, 0.2911], ["O", "8f", 0.1752, 0.4976, 0.1134], ["O", "8f", 0.1855, 0.3374, 0.4093], ["O", "8f", 0.2256, 0.3255, 0.8232]], "relaxed_in": "r²SCAN", "starting_structure": "a guess, made by putting other elements into another crystal's structure, and relaxing or resizing it with learned potentials"}, "ground_state": {"method": "r²SCAN", "program": "dft", "energy_above_hull_meV_per_atom": 3, "band_gap_eV": 0.06, "magnetic_order": "ferrimagnetic"}, "notes_on_the_results": {"notes": ["With 1% less and more volume (steps of 0.01 in ln V), and the shape and atoms relaxed, in the same magnetic order, the pressure changes by +1.17 and −1.11 GPa, which is a bulk modulus of 114 GPa. Each 1% of volume changes a by 0.42%, b by 0.41% and c by 0.27%, and the angles too.", "The r²SCAN gap changes by +9 meV when squeezed and by −9 meV when stretched, so dE/d ln V is −0.87 eV and dE/dP is 7.6 meV per GPa.", "The gap stays direct, so the least direct gap has nearly the same slope.", "The integral of the spin density's size, which is 0.09 μB per atom, changes by +0.77% when squeezed and by −0.84% when stretched, so d ln m/d ln V is −0.81.", "Its elastic constants didn't settle whether the structure is mechanically stable, and these results are for it with its symmetry kept.", "A slope of under 1 eV in the volume is within the method's error, so even its sign is unsure.", "The remaining notes are on the crystal's structure and ground state.", "Its opposed Ag moments are equal, as in an antiferromagnet, and it counts as ferrimagnetic only because no symmetry relates their sites.", "Without a U, the gap in r²SCAN of a compound with moments on an open d shell can be several times too narrow."]}, "run_times": {"this_property": ["r²SCAN relaxation in a fixed cell, 9 runs (40 atoms, 245 k-points, spin-polarised): from 80 s (2 steps) to 9.4 min (8 steps) on 16 vCPUs, summing to 40 min.", "r²SCAN single point with band energies, 3 runs (40 atoms, 245 k-points, bands at 175 k-points, spin-polarised): 1.7 to 4.2 min each on 16 vCPUs, summing to 9.0 min.", "Together these used 13 vCPU-hours."]}}